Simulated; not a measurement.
{"formula": "Ni4Al3Ge", "space_group": "R3", "property": "surface energy and work function", "of": {"face": "(1 1 -2 0)", "terminations": ["Al, with NiGe at 0.60 Å beneath it as cut", "Al, with NiAl at 0.64 Å beneath it as cut"]}, "method": {"name": "r²SCAN on a slab", "program": "dft", "known_error": "In our r²SCAN tests, work functions were 0.2 eV too low on average and up to 0.7 (37 faces of 16 crystals), and five elements' mean surface energies within 21% of measurement; compounds' are untested."}, "notes": ["The slab has no spin, so any moment that Ni would take up at the face is left out.", "The surface stress is rough: in our test on one face of a metal, it went from 0.8 to 1.9 N/m with the mesh and the thickness.", "The cut breaks 27.0 Ni–Al (2.41 to 2.52 Å), 13.5 Al–Al (2.80 to 2.83 Å), 13.5 Al–Ge (2.84 to 2.87 Å), 13.5 Ni–Ni (2.80 to 2.86 Å) and 6.8 Ni–Ge (2.40 to 2.52 Å) bonds per nm², for the two new faces together.", "The slab's two sides differ, so its energy and stress are their means, and any pair of numbers is in the order of the terminations.", "The slab is bare and stoichiometric. A learned potential (PET-OMat) chose its cut and starting positions, from which r²SCAN relaxed it, with its middle held. A reconstruction may have been missed, and no other thickness was tried."], "values": {"mean_surface_energy_J_per_m2": 1.92, "work_function_eV": [4.67, 4.66], "mean_tensile_surface_stress_averaged_over_directions_N_per_m": 2.6, "outer_atoms_move_out_from_slab_middle_A": [{"Al": -0.08}, {"Al": -0.07}]}, "structure": {"cell": {"a": 6.516, "c": 7.869}, "sites": [["Ni", "3a", 0, 0, 0], ["Ni", "9b", 0.0299, 0.2629, 0.4772], ["Al", "9b", 0.1086, 0.7078, 0.9073], ["Ge", "3a", 0, 0, 0.7018]], "relaxed_in": "r²SCAN", "starting_structure": "a calculated one, made by putting other elements into a structure from the Materials Project or the Crystallography Open Database and relaxing it with the learned potential PET-OMat", "slab": {"atoms": 32, "thickness_A": 13.0, "surface_cell": {"a": 4.59, "b": 6.46, "gamma": 90.8}}}, "ground_state": {"method": "r²SCAN", "program": "dft", "energy_above_hull_meV_per_atom": 29, "magnetic_order": "none"}, "notes_on_the_results": {"notes": ["Another cut of this face gives 2.0 J/m², as the mean of its two sides."]}, "run_times": {"this_property": ["The learned potential PET-OMat, first guess at the structure, which DFT may not use (8 atoms): 9 s on 4 vCPUs (AMD EPYC).", "The learned potential PET-OMat, screening and relaxations of candidate slabs, 3 runs (at most 112 atoms): from 55 s (1 face) to 2.3 min (13 faces) on 16 vCPUs (Intel Xeon), summing to 4.3 min.", "r²SCAN relaxation in a fixed cell, 4 runs (cell with vacuum): from 50 s (24 atoms, 64 k-points, 4 steps) to 3.4 min (64 atoms, 24 k-points, 6 steps) on 16 vCPUs (Intel Xeon), summing to 7.6 min.", "r²SCAN single point, 8 runs: from 20 s (8 atoms, 2,160 k-points) to 5.6 min (64 atoms, 60 k-points, cell with vacuum) on 16 vCPUs, summing to 16 min.", "Together these used 7.5 vCPU-hours.", "These runs were for 4 cuts of its faces together."]}}